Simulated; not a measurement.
{"formula": "Sc6SiAs2S3", "space_group": "C2/m", "property": "plasma frequency and Fermi velocity", "method": {"name": "r²SCAN", "program": "The DFT code and BoltzTraP2 26.3.1", "known_error": "In our tests on 28 metals, its plasma frequencies missed the measured ones by 13% in the median and were mostly too high, most of all in the magnets Fe and FeSn, at 1.7 and 2.6 times the measured."}, "notes": ["BoltzTraP2 interpolated the bands from 614 irreducible k-points. The sums over the Fermi surface are at 300 K, without spin–orbit coupling. The plasma frequency is Drude's, unscreened. All electrons are taken to have one mean free path λ, which isn't calculated. Correlations that make electrons heavier are left out."], "values": {"plasma_frequency_eV": 4.21, "rms_fermi_velocity_1e5_m_per_s": 6.76, "resistivity_times_mean_free_path_1e-16_ohm_m2": 19.4, "lowest_plasma_frequency_eV": 4.11, "highest_plasma_frequency_eV": 4.26, "resistivity_times_mean_free_path_along_best_axis_1e-16_ohm_m2": 18.5, "resistivity_times_mean_free_path_along_worst_axis_1e-16_ohm_m2": 20.5}, "structure": {"cell": {"a": 16.523, "b": 3.778, "c": 7.584, "beta": 103.41}, "sites": [["Sc", "4i", 0.1643, 0, 0.0806], ["Sc", "4i", 0.1667, 0, 0.5832], ["Sc", "4i", 0.499, 0, 0.2459], ["Si", "2a", 0, 0, 0], ["As", "4i", 0.3333, 0, 0.6664], ["S", "2c", 0, 0, 0.5], ["S", "4i", 0.3321, 0, 0.1675]], "relaxed_in": "r²SCAN", "starting_structure": "a calculated one from the Alexandria database"}, "ground_state": {"method": "r²SCAN", "program": "dft", "energy_above_hull_meV_per_atom": 18, "magnetic_order": "none"}, "notes_on_the_results": {"notes": ["The plasma frequency is 4.26 eV at 8° from [101], 4.24 along b and 4.11 at 22° from c, with a root mean square of 4.21. On their own k-mesh, these sums have 0.28 states per eV and atom at the Fermi level.", "The resistivity times λ is 18.5 × 10⁻¹⁶ Ω m² along b, 19.2 at 31° from [101] and 20.5 at 10° from [10−1], with a harmonic mean of 19.4."]}, "run_times": {"this_property": ["r²SCAN single point with band energies, 5 runs (12 atoms, 240 k-points): from 12 s (bands at 86 k-points) to 25 s (bands at 614 k-points) on 16 vCPUs (AMD EPYC), summing to 82 s.", "BoltzTraP2, band interpolation and Boltzmann transport, 3 runs (12 atoms, 5 bands): from 6 s (86 irreducible k-points) to 7 s (614 irreducible k-points) on 4 vCPUs (Intel Xeon), summing to 19 s.", "Together these used 23 vCPU-minutes."]}}